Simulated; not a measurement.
{"formula": "Rb2BaOs2O7", "space_group": "I4/mmm", "property": "magnetic ground state among collinear orders", "method": {"name": "r²SCAN", "program": "dft", "known_error": "On insulators without a U in our tests, it told rightly whether a magnet has a net moment or is an antiferromagnet in 124 of 135, missed measured ordered moments by 0.4 μB on average, and gave an order to 9 of 22 that really have none. Its competing phases and elements may have used any of our builds. Put on one zero, their energies agreed within 0.13 meV per atom in nine of ten, but about one magnetic run in fifty ended in another state."}, "notes": ["The moments are spins alone, and a site's is that within a sphere whose radius is about 0.4 of its atom's shortest bond. That holds only a third to three quarters of a 4d or 5d ion's spin.", "A label such as O2 counts that element's sites, in the structure's order.", "The values with spin–orbit coupling rest on a further run, with no atom moved and the spins started along c. All the others leave it out.", "With spin–orbit coupling a gap in r²SCAN is usually too narrow, so it needn't be nearer the real one than the gap without.", "The magnetic orders were compared without spin–orbit coupling, which is strong on Os, and can change which is lowest."], "caution": "Some of these results are doubtful; see the notes after them.", "values": {"magnetic_order": "antiferromagnetic", "kind_of_order_is_decided_in_this_method": true, "net_moment_μB_per_formula_unit": 0.0, "site_moments_μB": {"Os": [1.0, -1.0], "O2": [0.3, -0.3]}, "with_spin_orbit": {"sizes_of_spin_moments_μB": {"Os": 0.95, "O": {"from": 0.0, "to": 0.29}}}, "without_it_on_the_same_k_points": {"sizes_of_spin_moments_μB": {"Os": 1.0, "O": {"from": 0.0, "to": 0.3}}}, "list_of_orders": [{"order": "the ground state's order (spins opposed in all of the Os–Os pairs at 3.97 Å, all at 4.19 Å and half at 7.50 Å)", "energy_meV_per_magnetic_atom": -199}, {"order": "spins opposed in all of the Os–Os pairs at 3.97 Å, none at 4.19 Å and half at 7.50 Å", "energy_meV_per_magnetic_atom": -158}, {"order": "spins opposed in half of the Os–Os pairs at 3.97 Å, all at 4.19 Å and half at 7.50 Å", "energy_meV_per_magnetic_atom": -80}, {"order": "spins opposed in none of the Os–Os pairs at 3.97 Å, all at 4.19 Å and none at 7.50 Å", "energy_meV_per_magnetic_atom": -47}, {"order": "parallel spins", "energy_meV_per_magnetic_atom": 0}]}, "structure": {"cell": {"a": 3.948, "c": 22.432}, "sites": [["Rb", "4e", 0, 0, 0.1919], ["Ba", "2a", 0, 0, 0], ["Os", "4e", 0, 0, 0.4063], ["O", "2b", 0, 0, 0.5], ["O", "4e", 0, 0, 0.3235], ["O", "8g", 0, 0.5, 0.0892]], "relaxed_in": "r²SCAN", "starting_structure": "a calculated one from the Open Quantum Materials Database"}, "ground_state": {"method": "r²SCAN", "program": "dft", "energy_above_hull_meV_per_atom": 25}, "notes_on_the_results": {"notes": ["By their coarse meshes of k-points, the list's energies can be several meV off.", "Spins are opposed in all of the Os–Os pairs at 3.95 Å and in all at 4.20 Å. The pairs that O bridges at over 140° are Os–O–Os at 3.95 Å (174°) and 4.20 Å (180°), all opposed.", "This is the lowest state found from nine collinear starts. The list's distances and energies, per Os, are from rougher runs with fewer k-points, on the structure relaxed from parallel spins. With the two compared states relaxed and with the full k-points, this state lies 215 meV per Os below parallel spins. The list leaves out further states, from −47 up. In the list, the states at −80, −47 and 0 are metals.", "Without a U, the gap in r²SCAN of a compound with moments on an open d shell can be several times too narrow."]}}